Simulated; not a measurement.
{"formula": "ZnMnIrO6", "space_group": "P-31c", "property": "magnetic ordering temperature, exchange couplings and magnons", "method": {"name": "r²SCAN linear response, with a classical Monte Carlo", "program": "The DFT code and UppASD 6.0.2"}, "notes": ["These values belong to the calculated collinear order, which may well not be the real one, and another order would have others.", "The spins are turned slightly, with all the electrons free to relax, and the energy is mapped on E = −Σ J e·e over pairs of unit vectors, so a positive J favours parallel spins.", "The response leaves out the U with which the crystal was relaxed.", "The model leaves out anisotropy, which can hold a collinear order against a small gain.", "The Curie–Weiss temperature is much rougher than an ordering temperature, and can have the wrong sign where couplings compete.", "A coupling's neighbours are the number of such pairs that an atom of its first site has, on average.", "With the same couplings, quantum spins S would have mean-field and Curie–Weiss temperatures (S + 1)/S times as large as these classical ones.", "The values leave out spin–orbit coupling.", "The remaining notes are on the crystal's structure and ground state.", "r²SCAN+U can choose the wrong magnetic order, or give one to a crystal that really has none."], "caution": "Some of these results are doubtful; see the notes after them.", "structure": {"cell": {"a": 4.955, "c": 8.821}, "sites": [["Zn", "2b", 0, 0, 0], ["Mn", "2c", "1/3", "2/3", 0.25], ["Ir", "2d", "2/3", "1/3", 0.25], ["O", "12i", 0.0053, 0.3554, 0.1331]], "relaxed_in": "r²SCAN+U (U = 1.7 eV on Mn)", "starting_structure": "a calculated one from the Alexandria database"}, "values": {"neel_temperature_K": null, "mean_field_temperature_K": null, "curie_weiss_temperature_K": -309, "model_keeps_the_order": false, "magnon_bandwidth_meV": null, "mean_spins_with_what_they_induce_μB": {"Mn": 2.92, "Ir": 2.66}, "chief_couplings": [{"pair": "Mn–Ir", "distance_Å": 2.86, "neighbours": 2, "spins": "parallel", "J_meV": -4.8}, {"pair": "Mn–Ir", "distance_Å": 2.86, "neighbours": 1, "spins": "opposed", "J_meV": -0.9}, {"pair": "Mn–Ir", "distance_Å": 4.41, "neighbours": 2, "spins": "opposed", "J_meV": -2.6}, {"pair": "Mn–Ir", "distance_Å": 5.72, "neighbours": 2, "spins": "opposed", "J_meV": -2.7}, {"pair": "Mn–Ir", "distance_Å": 5.72, "neighbours": 1, "spins": "opposed", "J_meV": 0.1}, {"pair": "Mn–Ir", "distance_Å": 7.57, "neighbours": 6, "spins": "33% opposed", "J_meV": -1.1}, {"pair": "Ir–Ir", "distance_Å": 4.96, "neighbours": 6, "spins": "67% opposed", "J_meV": -15.2}, {"pair": "Ir–Ir", "distance_Å": 5.26, "neighbours": 2, "spins": "parallel", "J_meV": -3.5}, {"pair": "Ir–Ir", "distance_Å": 5.26, "neighbours": 2, "spins": "opposed", "J_meV": -2.4}, {"pair": "Ir–Ir", "distance_Å": 5.26, "neighbours": 2, "spins": "opposed", "J_meV": -1.4}]}, "ground_state": {"method": "r²SCAN+U", "program": "dft", "energy_above_hull_meV_per_atom": 63, "magnetic_order": "antiferromagnetic", "kind_of_order_is_decided_in_this_method": false}, "notes_on_the_results": {"notes": ["In this calculation it is an insulator. The moment on O (0.23 μB) counts as induced, and not as a spin. Induced moments are by Hirshfeld's partitioning.", "All of one atom's couplings add up to: Mn −1.20, Ir +32.7 meV. In such a sum each counts as positive where it favours this order. The model fades them out between 7 and 14 Å, and each sum is of the faded ones, though the chief couplings are given whole. Pairs that the crystal's symmetry relates have different couplings in this order, which no Heisenberg model on a rigid lattice would give. The couplings are therefore averaged, and then add up to: Mn +4.67, Ir +37.9 meV. In the model, parallel spins lie 53 meV per spin above this order, with the structure held.", "Cooled in UppASD, the model ends in a spiral or canted state, 3.2 meV per spin below this order. That gain is 22.9% of the cooled state's energy. In that state the Ir–Ir pairs at 4.96 Å that are parallel in this order have a mean cosine of −0.71, and the Ir–Ir pairs at 4.96 Å that are opposed in this order have a mean cosine of −0.38. That is for the averaged couplings. With those that were calculated, a small turn lowers this order's energy markedly, so a canted state or another order may lie lower.", "In a classical Monte Carlo (UppASD) the cooled state orders at 59 K, against 168 K in mean field. Since that state isn't the collinear order that was calculated, neither of its temperatures is given as a value. Couplings from small turns may not hold so far from the calculated order, so they suggest only that turning some spins would lower it.", "The response is on a k-mesh of 84 points, with a smearing of 0.05 eV.", "For Cr, Mn, Fe and Ni, r²SCAN's couplings are usually too strong (judging by Alaei et al., arXiv:2504.15764). Classical spins order too low, which partly hides that in the temperature.", "The remaining notes are on the crystal's structure and ground state.", "The magnetic order is undecided, since the states that were compared may fill their orbitals differently.", "The crystal has moments on Ir, which has no U, and in our tests on such compounds the gap in r²SCAN+U was typically a third of HSE06's.", "The ground state leaves out spin–orbit coupling, which is strong on Ir, and can change or remove the moments, and with them the order and any gap.", "A further run with spin–orbit coupling ended with markedly other moments than the ground state's, which may or may not be the coupling's doing."]}, "run_times": {"this_property": ["r²SCAN single point (36 atoms, 54 k-points, spin-polarised, light settings): 12 s on 16 vCPUs (AMD EPYC).", "r²SCAN single point with exchange couplings (36 atoms, 84 k-points, spin-polarised): 16 min on 16 vCPUs (Intel Xeon).", "UppASD, classical Heisenberg Monte Carlo temperature scan with the model's ground state (8 spins and 1,020 couplings per cell, supercells of some thousands of spins): 6.4 min on 2 vCPUs (AMD EPYC).", "Together these used 4.4 vCPU-hours."]}}